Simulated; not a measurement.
{"film": "amorphous InGaZnO₄ of low density (5.53 g/cm³)", "defect": "an oxygen vacancy", "method": "Plane-wave PAW DFT in VASP 6.6.1, with the potentials In_d, Ga_d_GW, Zn, O and H, at 450 eV, in a periodic amorphous cell of about 72 metal atoms, made self-consistent at the one k-point (¼, ¼, ¼). Each run begins with a rough one in PBEsol, which in a charged cell gives a BRMIX warning, as it starts from neutral atoms. Every run is a single point at a structure that r²SCAN relaxed in our DFT code, in a cell that a learned potential had quenched. A defect's structure is a minimum from a search about one site. It needn't be the lowest there, nor its charge the stable one. The cell has one defect for about 100 O, and a uniform background cancels any charge. Its O are matched to the perfect film's by the least movement, which also names any vacant site, and a distance from the defect is from the nearest of that site and its H. r²SCAN and LAK are meta-GGAs, and HSE06 is a screened hybrid. A quadrupole coupling, as NMR sees it, is C_Q = eQV_zz/h, where V_zz is the largest principal value in size of the electric field gradient at the nucleus, with the atoms at rest and no spin. η is that tensor's asymmetry, from 0 to 1, and near 1 the sign of C_Q means little. Q is 2.85783 for ²H, −25.58 for ¹⁷O, 772 for ¹¹⁵In, 107 for ⁷¹Ga and 122 for ⁶⁷Zn, in mb (Pyykkö, Mol. Phys. 116, 1328, 2018), the last good to 8%. The cores are frozen, so their polarisation is left out. The atoms described are any H, any hydroxyl's O, the nearest metal to any H on metal and, where electrons are trapped, the nearby metal or pair of metals whose spheres gain most s electrons in r²SCAN. Beside an H, those must also match the metals that hold the electrons in our DFT code. If that leaves no O or no metal, the most changed one is added, which is that within 4 Å whose 1s level the defect moves most, up or down. In, Ga and Zn count as bonded to O within 2.65, 2.35 and 2.5 Å, and to H within 2.45, 2.2 and 2.25, and H to O within 1.3.", "film's_making": "The film is modelled by 8 cubic, periodic and stoichiometric cells of 168 atoms, with no surface and no hydrogen of their own. A learned potential cooled each from a melt, at 10 K/ps from 1,900 to 700 K, in a swollen box that it then released, which left it less dense, with wider voids. r²SCAN relaxed the cells to zero pressure, though a cube keeps a shear stress of about 1 GPa, and aged them: it put a vacancy (neutral, and +2) or a proton at each O, or a hydride beside each metal atom, relaxed, undid that and relaxed again, and kept any form that was over 0.04 eV lower with no O–O or metal–metal bond. A wider search can still find lower ones. A sputtered or ALD film isn't made so, and its structure may differ.", "known_errors": "Against PySCF's r²SCAN with all electrons in 11 small molecules, the gradients at In, Ga and Zn were on average 10 to 12% too small with the usual potentials, and 2 to 4% with semicore ones, which free the next s and p shells. With either they were about 4% too small at O, and 3% too large at H. In four cells of amorphous InGaZnO₄, semicore potentials raised In's by 10%, Ga's by 9% and Zn's by 4%. No value here is corrected for that. In five defects' cells with the usual potentials, a cutoff of 600 eV or four k-points moved an element's in r²SCAN by under 1% on average. No larger cell was tried, and no second code has repeated a film.", "lab_check": "Against seven measured couplings of Zn, Ga and O in crystalline oxides and hydroxides, r²SCAN's median miss was 20%, which misses our bar of 15%, LAK's 20% and HSE06's 18%. r²SCAN's were 20 to 26% too small at three Ga, 43% at the one Zn, and up to 17% too large at three O. With semicore potentials, which we tried afterwards, its median miss was 18%. We found none at In or H, or in a film.", "series": "Quadrupole couplings: oxygen vacancies in amorphous InGaZnO₄ of low density (5.53 g/cm³)", "cell": {"name": "cell 7, site 147", "atoms_with_no_defect": "In24 Ga24 Zn24 O96", "side_Å": 13.14, "film's_density_g/cm³": 5.53}, "charge": "0", "metals_about_the_vacant_site_in_the_perfect_film": "GaZn2", "atoms_within_4_Å_of_the_defect_or_described_below,_by_their_numbers_in_this_cell,_xyz_in_Å": "the vacant site: 0.00 0.00 0.00; Ga 24: -1.08 0.44 0.84; Zn 68: -0.89 -1.22 -0.91; O 121: 0.00 1.72 1.70; O 94: 1.98 1.81 -0.53; Ga 39: 0.82 2.79 0.47; O 100: -1.97 -0.25 2.32; O 114: 0.35 -1.84 2.43; O 125: -2.63 1.58 0.20; Zn 64: 3.07 0.55 0.31; O 112: -0.28 -3.18 -0.02; O 79: -0.50 3.37 -0.61; O 72: -3.06 -1.53 -0.60; O 159: 3.22 -1.23 -0.55; O 123: -0.84 -2.20 -2.63; O 89: 0.71 0.13 -3.59; Ga 27: 1.74 -0.97 3.19; O 118: 3.13 -0.43 2.05; Ga 44: 0.77 -3.40 1.46", "nuclei": [{"nucleus": "¹⁷O of atom 100", "is": "the most changed O within 4 Å", "neighbours_(and_how_many_O_each_metal_has)": "Ga at 1.81 Å (4 O), Ga at 1.86 Å (3 O), In at 2.14 Å (6 O)", "from_the_defect_Å": 3.06, "in_the_perfect_film": "Ga at 1.80 Å (4 O), Ga at 1.83 Å (4 O), In at 2.17 Å (6 O)", "moved_from_there_Å": 0.07, "in_the_perfect_film_in_r²SCAN": {"C_Q_MHz": 4.8, "η": 0.69}, "C_Q_MHz": {"r²SCAN": 5.15, "LAK": 4.77, "HSE06": 5.39}, "η": {"r²SCAN": 0.55, "LAK": 0.57, "HSE06": 0.52}}, {"nucleus": "⁷¹Ga of atom 24", "is": "a metal with a share of the trapped electrons", "neighbours": "O at 1.86, 1.88 and 2.03 Å; nearest metal Zn at 2.42 Å", "from_the_defect_Å": 1.43, "in_the_perfect_film": "O at 1.80, 1.82, 1.84 and 1.93 Å; nearest metal Ga at 2.98 Å", "moved_from_there_Å": 0.49, "s_electrons_gained_in_r²SCAN": 0.11, "in_the_perfect_film_in_r²SCAN": {"C_Q_MHz": 16.9, "η": 0.66}, "C_Q_MHz": {"r²SCAN": -26.9, "LAK": -28.0, "HSE06": -28.5}, "η": {"r²SCAN": 0.85, "LAK": 0.82, "HSE06": 0.82}}, {"nucleus": "⁶⁷Zn of atom 68", "is": "a metal with a share of the trapped electrons", "neighbours": "O at 1.98, 2.20 and 2.23 Å; nearest metal Ga at 2.42 Å", "from_the_defect_Å": 1.77, "in_the_perfect_film": "O at 1.87, 1.92, 2.09 and 2.15 Å; nearest metal In at 3.03 Å", "moved_from_there_Å": 0.19, "s_electrons_gained_in_r²SCAN": 0.1, "in_the_perfect_film_in_r²SCAN": {"C_Q_MHz": -31.5, "η": 0.34}, "C_Q_MHz": {"r²SCAN": -32.3, "LAK": -32.9, "HSE06": -34.2}, "η": {"r²SCAN": 0.13, "LAK": 0.12, "HSE06": 0.11}}], "other_atoms_within_4_Å": {"columns": "the atom (and its neighbours), its distance from the defect in Å, C_Q in MHz in the perfect film in r²SCAN, the same here in r²SCAN, LAK and HSE06, and η here in r²SCAN", "rows": ["O 121 (Ga2Zn) 2.42 4.07 4.13 3.79 4.38 0.81", "O 94 (GaZn2, was InGaZn2) 2.74 2.87 5.13 4.84 5.29 0.29", "Ga 39 (4 O) 2.95 15.0 6.7 6.8 -7.2 0.96", "O 114 (InGa2) 3.07 5.48 5.04 4.75 5.21 0.40", "O 125 (InGa2) 3.07 5.99 5.77 5.38 6.01 0.50", "Zn 64 (4 O) 3.14 19.1 34.7 35.4 35.2 0.69", "O 112 (In2GaZn) 3.19 -4.02 3.68 3.46 3.88 0.98", "O 79 (InGa2) 3.46 5.37 5.47 5.07 5.69 0.15", "O 72 (In2Zn2) 3.47 -2.17 -3.05 -2.85 -3.32 0.53", "O 159 (GaZn2) 3.49 5.07 -5.45 -5.06 -5.67 0.87", "O 123 (In3Zn) 3.53 -2.65 -2.22 -2.13 -2.30 0.78", "O 89 (InGaZn) 3.66 3.98 4.01 3.72 4.21 0.08", "Ga 27 (4 O) 3.76 12.2 -14.0 -14.0 -14.6 0.78", "O 118 (InGaZn2) 3.76 1.13 2.27 2.00 2.45 0.55", "Ga 44 (4 O) 3.78 -18.3 -18.6 -18.7 -19.4 0.29"]}, "run_times": ["r²SCAN ground state, with core levels and field gradients, in VASP, 2 runs (167 to 168 atoms): 681 to 812 s each on 16 vCPUs (Intel Xeon).", "LAK ground state, with core levels and field gradients, in VASP (167 atoms): 825 s on 16 vCPUs (AMD EPYC).", "HSE06 ground state, with core levels and field gradients, in VASP (167 atoms): 3,775 s on 16 vCPUs (AMD EPYC)."]}